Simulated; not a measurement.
{"series": "Guests making the same hops into vacancies of amorphous Hf₄₁Si₁₁N₄₈, in which only the guest changes", "guest": "Zn", "host": "amorphous Hf₄₁Si₁₁N₄₈", "what": "One Zn atom on a site of Hf, hopping into a vacancy of that site's element beside it. A real glass needn't diffuse by vacancies, which can close up, above all when it's warm.", "method": "Plane-wave PAW DFT in our DFT code, in neutral cells at the host's own lattice, with a Gaussian smearing of 0.1 eV and no vibrational terms. r²SCAN relaxed the atoms to about 0.025 eV/Å, and ran climbing-image elastic bands to 0.06, at the one k-point (¼, ¼, ¼) and without the program's default test that a top has only one unstable direction. Its energies are single points with a search for lower electronic states, on a shifted 2×2×2 mesh, with a smooth cutoff centred on 510 eV, and are extrapolated to no smearing. PBEsol and RPBE have the same structures, scaled to the host's volume in that functional, with no relaxation or search of their own, so a very low barrier can come out negative. They start from r²SCAN's state, or for a foreign guest from V to Ni afresh, with a moment on it.", "search": "The learned potential PET-MAD-S 1.6 tried 24 random vacancies, each with up to three of its nearest like atoms. 21 stayed open at both ends of a hop with a barrier, and each took its easiest such hop. r²SCAN ran 12 of them for the host's own atom, and these are among those that it confirmed. So they aren't a fair sample of all its sites, and probably favour that atom over a guest. A guest starts from that atom's band. The potential also relaxed three bowed paths for it, and r²SCAN ran the lowest that went another way, if that was about as low. Other neighbours' hops, and the vacancy's way back round the guest, weren't tried.", "definitions": "The substitution energy is that of exchanging a host atom for the guest, with both elements as reservoirs. It and the binding count from any lower state to which the host relaxed once its atom was put back (host_settled_by_eV). A vacancy's formation energy is against its own element too. The binding is positive where the guest makes the vacancy cheaper to form. The barrier is the path's top over its start. The activation over the host's own atom is the guest's barrier, less that atom's on the same hop and less the binding. An element's reference is its crystal, relaxed in each functional: hexagonal close-packed Zn; hexagonal close-packed Hf. A rate is (kT/h) exp(−barrier/kT), with that prefactor assumed, for a guest that is already at the start. It ignores the hop back, and so is no rate of diffusion. Neighbours lie within 0.45 Å of the sum of the two covalent radii. Charges and volumes are Bader's, and are null where the program warned of unstable basins at or beside the guest, and for Be, whose charges proved erratic. Moments are Hirshfeld's, and in a host that is otherwise no magnet a small one on the cell alone may be an artefact. atoms_near lists those within 3.6 Å of the guest, by their x, y and z from it in Å. band is at the one k-point, and gives each image's distance of the guest from its start in Å, and its energy in eV. Of the other bands, an unfinished one was usually stopped as too high, so its top is no saddle, and one to no well ends under 0.05 eV below its top. band's_warnings are the program's own codes. estimated_change_at_a_relaxed_volume_eV comes from the pressures and the bulk modulus, and isn't included in any value.", "lab_check": "This sort of host hasn't been checked. In metallic glasses, changes between guests in the main method's mean activation over the host's own atom missed those in measured activation energies of diffusion by 105% of their size.", "known_errors": "Sites differ, and one guest's barriers in one host scatter by a median 60% of their mean. A missed path leaves a barrier too high. Twice as many bowed paths from another seed moved 48 barriers by a mean of 0.000 eV (0.0% of their mean size). Going from the one k-point to the mesh moved 1309 barriers of voids and vacancies by a mean of 0.05 eV (5% of their mean size), and a 3×3×3 mesh then moved 16 voids' barriers by a mean of 0.02 eV (1% of their mean size). VASP's r²SCAN, on the same structures, differed from 23 barriers by a mean of 0.005 eV (0.5% of their mean size). The test of a top's order left 13 voids' barriers unchanged, 12 of them in metallic glasses. Three more, in trial cells of nitrides, gave no comparison, as the repeat found a lower start. No larger cell was tried.", "the_host": {"cells": "3 periodic cells with no surface, chosen from four or five for a low energy and no strong Bragg peak, though so small a cell can be partly ordered or demixed. Learned potentials quenched them from the melt (NEP89, under 1 GPa, at about 600 K/ps; PET-MAD-S 1.6 at about 300 K/ps), with springs to keep hot anions from pairing. The learned PET-MAD-S 1.6 annealed each briefly and kept whichever of 430 or more local disturbances, swaps of unlike atoms among them, lowered it, and r²SCAN relaxed it to about zero stress. Such a glass can still settle further, and a deposited film can be more porous, less pure or crystalline.", "atoms_in_a_cell": {"Hf": 46, "N": 54, "Si": 12}, "in_r²SCAN_without_spin": {"density_g_cm3": 9.89, "one_cell's_rough_bulk_modulus_GPa": 170, "states_at_the_Fermi_level_per_eV_and_atom": 0.15, "mean_Bader_charges_e": {"Hf": 2.19, "N": -1.85, "Si": -0.09}}}, "over_the_hops": {"on_Hf_sites": {"substitution_energy_eV": {"count": 4, "mean": {"r²SCAN": 2.87, "PBEsol": 3.11, "RPBE": 2.64}, "r²SCAN's_range": [1.98, 3.46], "r²SCAN's_standard_error": 0.33, "methods'_agreement_beyond_0.05_eV": {"on_each_member's_sign": {"agree": 4, "disagree": 0}, "on_each_pair's_order": {"agree": 6, "disagree": 0}}}, "binding_to_the_vacancy_eV": {"count": 2, "mean": {"PBEsol": -0.48, "RPBE": -0.56}, "r²SCAN's_range": [-0.1], "r²SCAN's_standard_error": 0.48, "methods'_agreement_beyond_0.05_eV": {"on_each_member's_sign": {"agree": 1, "disagree": 0, "too_close_to_tell": 1}, "on_each_pair's_order": {"agree": 1, "disagree": 0}}}, "barrier_eV": {"count": 2, "mean": {"PBEsol": 0.25}, "r²SCAN's_range": [0.4], "r²SCAN's_standard_error": 0.16, "methods'_agreement_beyond_0.05_eV": {"on_each_member's_sign": {"agree": 1, "disagree": 0, "too_close_to_tell": 1}, "on_each_pair's_order": {"agree": 1, "disagree": 0}}}, "activation_over_the_host's_own_atom_eV": {"count": 2, "mean": {"r²SCAN": -1.28, "PBEsol": -1.31, "RPBE": -1.16}, "r²SCAN's_range": [-1.72, -0.85], "r²SCAN's_standard_error": 0.43, "methods'_agreement_beyond_0.05_eV": {"on_each_member's_sign": {"agree": 2, "disagree": 0}, "on_each_pair's_order": {"agree": 1, "disagree": 0}}}}}, "hops": [{"hop": 1, "cell": 1, "between_sites_of": "Hf", "no_barrier": "From both sites the guest relaxed to within 1 Å of one place, so it makes no hop between them.", "no_binding": "The guest's places with and without the vacancy are 1.9 Å apart, so the difference between two sites would count as binding.", "doubts": ["At the start, the guest lies over 1 Å from its place in the hop of the host's own atom."], "substitution_energy_eV": {"r²SCAN": 3.46, "PBEsol": 3.65, "RPBE": 3.23}, "barrier_of_the_host's_own_atom_eV": {"r²SCAN": 1.19, "PBEsol": 1.19, "RPBE": 1.15}, "vacancy's_formation_energy_with_no_guest_eV": {"r²SCAN": 2.81, "PBEsol": 3.36, "RPBE": 2.31}, "in_r²SCAN": {"with_no_vacancy": {"distance_from_the_site_Å": 0.5, "neighbours": {"Hf": {"count": 6, "shortest_Å": 2.93, "mean_Å": 3.12}, "N": {"count": 2, "shortest_Å": 2.07, "mean_Å": 2.07}, "Si": {"count": 1, "shortest_Å": 2.42, "mean_Å": 2.42}}, "charge_e": 0.88, "volume_Å³": 11.1, "moment_μB": 0.0}, "at_the_start": {"neighbours": {"Hf": {"count": 5, "shortest_Å": 3.22, "mean_Å": 3.31}, "N": {"count": 4, "shortest_Å": 1.92, "mean_Å": 2.1}, "Si": {"count": 1, "shortest_Å": 2.73, "mean_Å": 2.73}}, "charge_e": 1.19, "volume_Å³": 11.6, "moment_μB": 0.0, "atoms_near": "N 0.19 -1.90 -0.22; N -0.30 1.90 0.61; N -1.58 0.62 -1.38; N 2.15 -0.17 0.77; Si -1.73 2.06 -0.46; N -0.16 -1.09 2.92; N 1.03 2.15 -2.14; Hf 2.29 -2.22 0.46; Si -0.52 -3.07 0.87; Hf 1.66 0.03 2.81; Hf 1.11 3.10 -0.36; Hf -0.52 0.95 -3.16; Hf -0.61 -2.73 -1.94; N 2.04 -0.52 -2.79"}}}, {"hop": 2, "cell": 1, "between_sites_of": "Hf", "left_the_site": "With no vacancy beside it, the guest slid 1.1 Å off the site.", "doubts": ["Some of these results are doubtful; see the notes after them."], "barrier_eV": {"r²SCAN": 0.4, "PBEsol": 0.4, "RPBE": 0.43}, "end_over_start_eV": {"r²SCAN": -0.32, "PBEsol": -0.4, "RPBE": -0.28}, "substitution_energy_eV": {"r²SCAN": 1.98, "PBEsol": 2.38, "RPBE": 1.89}, "binding_to_the_vacancy_eV": {"r²SCAN": -0.1, "PBEsol": -0.1, "RPBE": -0.03}, "activation_over_the_host's_own_atom_eV": {"r²SCAN": -0.85, "PBEsol": -0.85, "RPBE": -0.91}, "barrier_of_the_host's_own_atom_eV": {"r²SCAN": 1.35, "PBEsol": 1.35, "RPBE": 1.36}, "vacancy's_formation_energy_with_no_guest_eV": {"r²SCAN": 2.23, "PBEsol": 2.63, "RPBE": 1.91}, "log10_of_the_hop's_rate_per_s": {"100 °C": {"r²SCAN": 7.6, "PBEsol": 7.4, "RPBE": 7.1, "spread": 0.5}, "400 °C": {"r²SCAN": 10.2, "PBEsol": 10.1, "RPBE": 9.9, "spread": 0.3}}, "in_r²SCAN": {"with_no_vacancy": {"distance_from_the_site_Å": 1.1, "neighbours": {"Hf": {"count": 4, "shortest_Å": 2.83, "mean_Å": 2.92}, "N": {"count": 1, "shortest_Å": 2.05, "mean_Å": 2.05}, "Si": {"count": 1, "shortest_Å": 2.57, "mean_Å": 2.57}}, "charge_e": 0.12, "volume_Å³": 17.0, "moment_μB": 0.0}, "at_the_start": {"neighbours": {"Hf": {"count": 7, "shortest_Å": 3.07, "mean_Å": 3.2}, "N": {"count": 2, "shortest_Å": 2.23, "mean_Å": 2.3}, "Si": {"count": 2, "shortest_Å": 2.48, "mean_Å": 2.56}}, "charge_e": 0.49, "volume_Å³": 15.7, "moment_μB": 0.0, "atoms_near": "N -1.23 1.12 -1.49; N -2.20 -0.78 0.34; Si 1.18 -1.28 -1.77; Si -0.79 1.84 1.70; N 1.43 2.22 -0.87; N 2.80 -0.02 0.80; Hf -2.81 1.25 0.07; Hf -2.31 -1.07 -1.72; Hf 0.08 0.73 -3.08; Hf 2.51 -1.99 0.37; Hf -0.55 3.11 -0.78; Hf -1.88 -0.75 2.58; Hf 2.31 2.06 1.19; Hf 2.97 0.83 -1.62"}, "at_the_top": {"neighbours": {"Hf": {"count": 3, "shortest_Å": 2.9, "mean_Å": 2.94}, "N": {"count": 1, "shortest_Å": 2.05, "mean_Å": 2.05}, "Si": {"count": 1, "shortest_Å": 2.53, "mean_Å": 2.53}}, "charge_e": 0.52, "volume_Å³": 15.8, "moment_μB": 0.0, "atoms_near": "N 2.02 0.15 -0.32; N -0.70 -0.92 2.23; Si -1.39 2.04 0.54; Si 0.32 -0.95 -2.65; Hf 1.65 2.39 0.04; Hf 1.94 -1.98 -0.89; Hf -2.57 -0.58 1.44; N -2.98 -0.58 -0.73; N 1.48 -2.67 1.11; N 0.76 2.58 -2.02; Si 0.97 1.69 2.99; N -1.98 1.35 -2.65"}, "moving_most_across_the_top": "the guest", "at_the_end": {"neighbours": {"Hf": {"count": 5, "shortest_Å": 2.74, "mean_Å": 3.16}, "N": {"count": 2, "shortest_Å": 1.97, "mean_Å": 2.03}, "Si": {"count": 2, "shortest_Å": 2.49, "mean_Å": 2.57}}, "charge_e": 0.63, "volume_Å³": 14.7, "moment_μB": 0.0}, "jump_Å": 2.41, "neighbours_left_behind": 7, "other_atoms_that_moved_over_1_Å": [], "band": [[0.0, 0.0], [0.1, 0.07], [0.3, 0.17], [0.6, 0.23], [1.1, 0.35], [1.3, 0.38], [1.8, 0.23], [2.1, 0.02], [2.4, -0.09], [2.4, -0.19], [2.4, -0.24]], "moved_with_spin": false, "rise_in_the_cell's_pressure_from_start_to_top_GPa": -0.12, "estimated_change_at_a_relaxed_volume_eV": {"barrier": 0.0}}, "notes_on_the_results": {"doubts": ["At the end, the guest lies over 1 Å from its place in the hop of the host's own atom."]}}, {"hop": 3, "cell": 2, "between_sites_of": "Hf", "barrier_eV": {"PBEsol": 0.1, "RPBE": 0.03}, "end_over_start_eV": {"PBEsol": -0.09, "RPBE": 0.04}, "substitution_energy_eV": {"r²SCAN": 2.77, "PBEsol": 2.92, "RPBE": 2.45}, "binding_to_the_vacancy_eV": {"PBEsol": -0.86, "RPBE": -1.1}, "activation_over_the_host's_own_atom_eV": {"r²SCAN": -1.72, "PBEsol": -1.76, "RPBE": -1.41}, "barrier_of_the_host's_own_atom_eV": {"r²SCAN": 2.84, "PBEsol": 2.73, "RPBE": 2.54}, "log10_of_the_hop's_rate_per_s": {"100 °C": {"r²SCAN": 12.0, "PBEsol": 11.5, "RPBE": 12.5, "spread": 1.0}, "400 °C": {"r²SCAN": 12.6, "PBEsol": 12.4, "RPBE": 12.9, "spread": 0.5}}, "in_r²SCAN": {"with_no_vacancy": {"distance_from_the_site_Å": 0.6, "neighbours": {"Hf": {"count": 4, "shortest_Å": 3.0, "mean_Å": 3.22}, "N": {"count": 2, "shortest_Å": 1.96, "mean_Å": 2.02}, "Si": {"count": 2, "shortest_Å": 2.52, "mean_Å": 2.53}}, "charge_e": 0.79, "volume_Å³": 13.0, "moment_μB": 0.0}, "at_the_start": {"neighbours": {"Hf": {"count": 5, "shortest_Å": 3.22, "mean_Å": 3.28}, "N": {"count": 3, "shortest_Å": 1.97, "mean_Å": 2.07}, "Si": {"count": 1, "shortest_Å": 2.58, "mean_Å": 2.58}}, "charge_e": 1.02, "volume_Å³": 12.3, "moment_μB": 0.0, "atoms_near": "N -1.92 0.20 0.39; N 0.52 -1.99 0.47; N 0.33 1.38 -1.60; Si 1.22 1.56 1.66; N 2.36 -0.78 -1.57; Si 0.18 -0.09 3.20; Hf -2.19 0.70 2.26; Hf 1.33 2.86 -0.81; Hf 1.25 0.31 -3.00; Hf 2.51 -2.14 0.01; Hf -2.97 -1.52 0.18; N -2.00 -2.63 -1.24"}, "at_the_top": {"neighbours": {"Hf": {"count": 3, "shortest_Å": 3.02, "mean_Å": 3.14}, "N": {"count": 2, "shortest_Å": 1.91, "mean_Å": 1.96}, "Si": {"count": 1, "shortest_Å": 2.49, "mean_Å": 2.49}}, "charge_e": 0.94, "volume_Å³": 13.6, "moment_μB": 0.0, "atoms_near": "N -1.84 -0.18 0.47; N 0.45 1.10 -1.63; Si 1.39 1.14 1.72; N 0.65 -2.49 0.62; Hf 1.50 2.51 -0.75; N 2.47 -1.16 -1.47; Hf -2.07 0.26 2.36; Hf 1.40 -0.09 -2.93; Si 0.32 -0.52 3.27; Hf -2.83 -1.95 0.27"}, "moving_most_across_the_top": "the guest", "at_the_end": {"neighbours": {"Hf": {"count": 3, "shortest_Å": 3.16, "mean_Å": 3.19}, "N": {"count": 3, "shortest_Å": 1.9, "mean_Å": 1.99}}, "charge_e": 1.12, "volume_Å³": 13.2, "moment_μB": 0.0}, "jump_Å": 2.51, "neighbours_left_behind": 6, "other_atoms_that_moved_over_1_Å": [], "band": [[0.0, 0.0], [0.3, 0.06], [0.5, 0.07], [0.7, 0.05], [1.2, -0.03], [1.4, -0.01], [1.8, 0.05], [2.2, 0.01], [2.5, -0.07]], "other_bands'_tops_eV": ["0.08"], "moved_with_spin": false, "rise_in_the_cell's_pressure_from_start_to_top_GPa": 0.22, "estimated_change_at_a_relaxed_volume_eV": {"barrier": -0.01}}}, {"hop": 4, "cell": 3, "between_sites_of": "Hf", "no_barrier": "From both sites the guest relaxed to within 1 Å of one place, so it makes no hop between them.", "no_binding": "The guest's places with and without the vacancy are 2.8 Å apart, so the difference between two sites would count as binding.", "doubts": ["At the start, the guest lies over 1 Å from its place in the hop of the host's own atom."], "substitution_energy_eV": {"r²SCAN": 3.25, "PBEsol": 3.5, "RPBE": 3.0}, "barrier_of_the_host's_own_atom_eV": {"r²SCAN": 1.84, "PBEsol": 1.82, "RPBE": 1.55}, "vacancy's_formation_energy_with_no_guest_eV": {"r²SCAN": 2.15, "PBEsol": 2.54, "RPBE": 1.77}, "in_r²SCAN": {"with_no_vacancy": {"distance_from_the_site_Å": 0.3, "neighbours": {"Hf": {"count": 10, "shortest_Å": 2.9, "mean_Å": 3.21}, "N": {"count": 4, "shortest_Å": 1.98, "mean_Å": 2.12}}, "charge_e": 1.09, "volume_Å³": 10.3, "moment_μB": 0.0, "cell's_moment_μB": 0.6}, "at_the_start": {"neighbours": {"Hf": {"count": 4, "shortest_Å": 2.88, "mean_Å": 3.04}, "N": {"count": 3, "shortest_Å": 1.95, "mean_Å": 2.04}, "Si": {"count": 1, "shortest_Å": 2.67, "mean_Å": 2.67}}, "charge_e": 0.94, "volume_Å³": 13.1, "moment_μB": 0.0}}}], "run_times": ["r²SCAN relaxations and elastic bands in our DFT code, for a hop into a vacancy, 3 runs (111 atoms): 30 to 61 s each on one H200.", "searches for lower electronic states, and single points in r²SCAN, PBEsol and RPBE, in our DFT code, 4 runs (111 atoms): 88 to 155 s each on one H200.", "a search for paths on the learned potential PET-MAD-S 1.6, 4 runs (111 atoms): 61 to 535 s each on 4 vCPUs (Intel Xeon).", "r²SCAN relaxations and elastic bands in our DFT code, for a hop into a vacancy, 5 runs (111 atoms): 19 to 57 s each on one H100.", "searches for lower electronic states, and single points in r²SCAN, PBEsol and RPBE, in our DFT code, 11 runs (111 to 112 atoms): 36 to 109 s each on one H100.", "r²SCAN relaxations in our DFT code, of a guest on the host's site, 4 runs (112 atoms): 272 to 1,019 s each on 8 vCPUs (AMD EPYC, Intel Xeon).", "r²SCAN relaxation of an element's crystal in our DFT code, 2 runs (2 atoms): 9 to 15 s each on 8 vCPUs (AMD EPYC).", "PBEsol relaxation of an element's crystal in our DFT code, 2 runs (2 atoms): 6 to 10 s each on 8 vCPUs (AMD EPYC).", "RPBE relaxation of an element's crystal in our DFT code, 2 runs (2 atoms): 7 to 11 s each on 8 vCPUs (AMD EPYC)."]}